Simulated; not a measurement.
{"formula": "ScPdZnIn", "space_group": "F-43m", "property": "relaxed structure and formation energy", "method": {"name": "r²SCAN", "program": "dft", "known_error": "On alloys and other crystals with few anions or none in our tests, it missed measured formation enthalpies by 0.05 eV per atom and volumes by 1.5% on average. Its competing phases and elements may have used any of our builds. Put on one zero, their energies agreed within 0.13 meV per atom in nine of ten, but about one magnetic run in fifty ended in another state."}, "notes": ["A learned potential took the relaxation's first steps, and DFT finished it. No distortion of lower symmetry was looked for, except any that an order of spins or orbitals brings, so the crystal may be unstable against one.", "The hull is built from a list of measured and predicted phases of these elements, in the same method. Most of those were relaxed by a learned potential and then loosely by DFT, which in a few left the potential's cell as it was.", "In our tests the cohesive energies of 22 transition metals missed by 0.4 eV per atom on average, and a compound carries its elements' errors in proportion.", "The states at the Fermi level are averaged over about 0.1 eV.", "Our list of phases has no other structure of this formula, so none was compared."], "values": {"formation_energy_eV_per_atom": -0.616, "energy_above_hull_meV_per_atom": 27, "cohesive_energy_eV_per_atom": 3.62, "band_gap_eV": 0.0, "states_at_fermi_level_per_eV_per_atom": 0.4, "unenhanced_sommerfeld_coefficient_mJ_per_K2_per_mol_of_atoms": 0.94, "density_g_per_cm3": 7.85, "volume_Å3_per_atom": 17.53, "magnetic_order": "none", "dimensions_of_bonding": 3, "is_polar": false, "nearest_neighbours_Å": {"Pd–In": 2.83, "Sc–Pd": 2.83, "Sc–Zn": 2.83}, "neighbours": {"Sc": "4 Pd at 2.83 Å, 4 Zn at 2.83 Å and 6 In at 3.27 Å", "Pd": "4 Sc at 2.83 Å, 4 In at 2.83 Å and 6 Zn at 3.27 Å", "Zn": "4 Sc at 2.83 Å, 4 In at 2.83 Å and 6 Pd at 3.27 Å", "In": "4 Pd at 2.83 Å, 4 Zn at 2.83 Å and 6 Sc at 3.27 Å"}, "lowest_mixture_of_other_formulas": [{"formula": "ScPdIn", "space_group": "P-62m", "share_of_atoms": 0.417, "formation_energy_eV_per_atom": -0.814, "structure_is_by_analogy": true}, {"formula": "Sc3Pd2In4", "space_group": "P-6", "share_of_atoms": 0.25, "formation_energy_eV_per_atom": -0.724, "structure_is_by_analogy": true}, {"formula": "PdZn3", "space_group": "I4/mmm", "share_of_atoms": 0.222, "formation_energy_eV_per_atom": -0.376, "structure_is_from": "the Materials Project"}, {"formula": "ScZn3", "space_group": "Pnma", "share_of_atoms": 0.111, "formation_energy_eV_per_atom": -0.359, "structure_is_by_analogy": true}], "energy_above_that_mixture_meV_per_atom": 27}, "structure": {"cell": {"a": 6.546}, "sites": [["Sc", "4a", 0, 0, 0], ["Pd", "4c", 0.25, 0.25, 0.25], ["Zn", "4d", 0.75, 0.75, 0.75], ["In", "4b", 0.5, 0.5, 0.5]], "relaxed_in": "r²SCAN", "before_relaxation": {"source": "a calculated one from the Alexandria database", "space_group": "F-43m", "cell": {"a": 6.6}, "sites": [["Sc", "4a", 0, 0, 0], ["Pd", "4c", 0.25, 0.25, 0.25], ["Zn", "4d", 0.75, 0.75, 0.75], ["In", "4b", 0.5, 0.5, 0.5]]}}, "notes_on_the_results": {"notes": ["The formation energy is relative to hcp Sc (ferromagnetic in r²SCAN, unlike the real metal; the moments lower that metal by about 40 meV per Sc atom), fcc Pd (ferromagnetic in r²SCAN, unlike the real metal; the moments lower that metal by about 10 meV per Pd atom), hcp Zn and tetragonal In.", "No lower state came from starting with parallel or opposed spins."]}, "run_times": {"relaxation_and_ground_state": ["The learned potential PET-MAD, first guess at the structure, which DFT may not use (4 atoms): 17 s on 4 vCPUs (AMD EPYC).", "r²SCAN single point, 8 runs: from 5 s (4 atoms, 5×5×5 k-mesh, spin-polarised) to 14 s (8 atoms, 256 k-points, spin-polarised, light settings) on 4 vCPUs (AMD EPYC), summing to 59 s.", "r²SCAN relaxation, 2 runs (4 atoms, 4 steps): 9 s (8×8×8 k-mesh) and 19 s (15×15×15 k-mesh) on 4 vCPUs (AMD EPYC).", "r²SCAN single point with band energies (4 atoms, 9×9×9 k-mesh, bands at 108 k-points): 7 s on 4 vCPUs (AMD EPYC).", "Together these used 7.4 vCPU-minutes."]}}